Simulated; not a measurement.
{"property": "the formation energy and dipole of a step, from a vicinal face", "crystal": "TiN, in the rock salt structure", "terrace": "Ti-ended (111)", "step": "the open step along [11-2]", "vicinal_face": "(153)", "PBEsol_sizes_ang": {"terraces' width": 4.47, "step's period": 5.16, "step's height": 2.43}, "series": ["The open step along [11-2] on Ti-ended TiN(111), by the terraces' width", "The open step along [11-2] between metal-ended (111) terraces, on the (153) faces of rock salt crystals, by the crystal"], "method": "Plane-wave PAW DFT in VASP 6.6.1, in r²SCAN+rVV10, PBEsol, RPBE and LDA, with the datasets N and Ti_pv (made for PBE), a cutoff of 500 eV and 0.3 eV of first-order Methfessel–Paxton smearing, from which the energies are extrapolated to none. In rVV10, b is 11.95. PBEsol relaxed the atoms, keeping their symmetry, until no force passed 0.006 eV/Å, with rough real-space projectors and 32 k-points in the whole zone. Each method's energy is a single point on that structure, stretched to the method's own bulk lattice, on 153 k-points in PBEsol and as dense a mesh in the others. Each slab's energy includes a small correction for the truncation of its Ewald sum. The runs have no spin. There is no spin–orbit, zero-point or thermal term. No reconstruction was tried, though some real faces and edges have one.", "definitions": "A vicinal face is a regular staircase of terraces and steps, each one layer high. The step's energy is the face's energy less that of its terraces, for each period or length of step, so it includes the steps' interaction at this spacing. The terraces' part is read from a straight line through the energies of relaxed flat slabs of 3 to 11 layers, whose single points have 1369 k-points, at as many Ti atoms for the area projected on the terrace. That fit, and the mean that gives the terrace's work function, weight the thicker slabs more. The edge can end at different rows of atoms, and 2 such endings are given, from the lowest in PBEsol up. Each is the one that lacks fewest neighbours for its composition, of those in which each of the layer's planes ends in a whole row. Compositions that are off by 1.5 atoms or more in each period weren't tried, nor edges with a singly bonded atom. No edge with partly filled rows or swapped atoms was tried. An edge with more or less N has an energy that depends on the chemical potentials. It's given midway between the limits that the pure elements set at 0 K (with N as N₂ gas), and at each limit, though other compounds may narrow that range. This terrace's planes have each element in turn, and a layer is one of each. Its surface energy is given at the midway potentials too, where its other ending may be the lower. The dipole is the fall in the work function from the flat terrace's, times the face's area for each period of step and the vacuum's permittivity, and is positive with its positive end outward. Each slab was cut from the bulk crystal with a centre of inversion, so that its two faces are alike, and no atom is held. Lengths are in Å, and atoms are listed from the outermost in. Neighbours are those within 2.53 Å as cut. An atom's move and the mean change in its distances to them are from the slab as cut. Its d centre is the mean energy of its filled d states, relative to the Fermi level.", "known_errors": "This method missed our check against 13 measured step energies, some of which are free energies at high temperature. r²SCAN+rVV10's median error was 17% (PBEsol 11%, LDA 14%, RPBE 41%), within our mark of 20%, but only 61% of clearly different pairs came in the right order, where we asked for 80%. Its eight values on Cu, Ag, Pt and Pb were all within 20%, and two on TiN(100) within 31%. On Nb(110) it was five times the measured value, whose surface probably held oxygen. Its dipoles were 28% under the measured one on Cu(111), and 76% under on Pt(111). In PBEsol tests, steps' energies on Cu(111), Cu(100), Ru(0001), Mo(110) and Ir(111) stayed within ±1.5% in slabs 16 to 24 Å thick. Al's were up to 17% higher at 18 Å than at 24 Å with a denser k-mesh and wider smearing, and their dipoles were up to 3.5 times as large, or of the other sign. From 24 to 36 Å, four of Al's then stayed within ±3%, though their dipoles still moved by 10 to 28%. One on Ir(110) varied by ±9% from 18 to 30 Å, one on Pb(100) by ±10% from 18 to 24 Å, and one on Pb(111) by ±13% from 18 to 36 Å. On wide terraces of Cu and Ag, a k-mesh 1.7 times as dense each way moved them by 1 to 3%. Relaxing in each method moved those on Cu, Ru, Mo and TiN(100) by at most 0.5%. None of 13 steps found a lower structure when shaken in a cell twice as long.", "endings": [{"ending": "the first, in which the atom with fewest neighbours is Ti, with 3, and each period has 1 more N atom than the crystal and its terraces would have", "step_energy_meV_per_period": {"r²SCAN+rVV10": -898, "PBEsol": -810, "RPBE": -856, "LDA": -864}, "step_energy_meV_per_ang": {"r²SCAN+rVV10": -173.2, "PBEsol": -157.0, "RPBE": -163.2, "LDA": -168.7}, "step_energy_at_the_Ti-rich_limit_meV_per_period": {"r²SCAN+rVV10": 1147, "PBEsol": 1134, "RPBE": 679, "LDA": 1314}, "step_energy_at_the_N-rich_limit_meV_per_period": {"r²SCAN+rVV10": -2944, "PBEsol": -2753, "RPBE": -2390, "LDA": -3042}, "changes_in_PBEsol's_energy_per_period_in_numerical_checks": {"a slab about 13 Å thick in place of 18": "-18 meV (2%)", "a k-mesh about 1.25 times as coarse each way": "+0 meV (0%)", "the two flat slabs of the nearest thicknesses in place of the line through all": "+3 meV (0%)"}, "trial_with_spin": "In r²SCAN+rVV10, on the relaxation's k-mesh and begun with 1 μB on each transition-metal atom, the thinner slab kept up to 0.38 μB on an atom, and changed in energy by -68 meV for each period of step, with its terrace and all that lies beneath.", "vicinal_face's_surface_energy_J_per_m2": {"r²SCAN+rVV10": 3.25, "PBEsol": 2.914, "RPBE": 2.255, "LDA": 3.192}, "vicinal_face's_work_function_eV": {"r²SCAN+rVV10": 3.4, "PBEsol": 3.26, "RPBE": 3.1, "LDA": 3.48}, "step_dipole_debye_per_period": {"LDA": 0.93}, "change_in_PBEsol's_dipole_on_the_thinner_slab": "-0.011 debye (1%)", "in_PBEsol": {"missing_neighbours_per_period_beyond_the_terraces'": 0.0, "fall_in_the_step's_energy_by_relaxation_meV_per_period": 645, "slab": {"face": "(153)", "atoms": {"Ti": 23, "N": 22}, "thickness_in_the_terrace's_layers": 6.7, "cell_ang": [[5.157, 0.0, 0.0], [0.86, 5.085, 0.0], [0.0, 0.0, 27.7]], "upper_face's_atoms_that_lack_neighbours": ["Ti at 0.86 4.40 21.50; 3 neighbours; moved by +0.00 +0.18 -0.18; bonds -7.8%; d centre -3.10 eV", "N at 4.35 1.03 21.30; 4 neighbours; moved by +0.05 +0.02 -0.02; bonds -3.5%", "Ti at 3.47 2.81 20.84; 4 neighbours; moved by +0.03 -0.09 -0.13; bonds -3.0%; d centre -3.08 eV", "N at 2.55 4.76 20.69; 5 neighbours; moved by -0.03 -0.03 +0.08; bonds -1.0%", "Ti at 0.82 1.53 20.18; 5 neighbours; moved by -0.04 -0.06 -0.07; bonds -1.0%; d centre -3.29 eV"]}}}, {"ending": "the second, in which the atom with fewest neighbours is Ti, with 2, and each period has no excess of either element", "step_energy_meV_per_period": {"r²SCAN+rVV10": 681, "PBEsol": 647, "RPBE": 430, "LDA": 731}, "step_energy_meV_per_ang": {"r²SCAN+rVV10": 131.4, "PBEsol": 125.4, "RPBE": 82.0, "LDA": 142.7}, "changes_in_PBEsol's_energy_per_period_in_numerical_checks": {"a slab about 13 Å thick in place of 18": "-33 meV (5%)", "a k-mesh about 1.25 times as coarse each way": "+0 meV (0%)", "the two flat slabs of the nearest thicknesses in place of the line through all": "+16 meV (2%)"}, "trial_with_spin": "In r²SCAN+rVV10, on the relaxation's k-mesh and begun with 1 μB on each transition-metal atom, the thinner slab kept up to 0.46 μB on an atom, and changed in energy by -66 meV for each period of step, with its terrace and all that lies beneath.", "vicinal_face's_surface_energy_J_per_m2": {"r²SCAN+rVV10": 4.204, "PBEsol": 3.804, "RPBE": 3.015, "LDA": 4.18}, "vicinal_face's_work_function_eV": {"r²SCAN+rVV10": 3.46, "PBEsol": 3.36, "RPBE": 3.18, "LDA": 3.55}, "step_dipole_debye_per_period": {"LDA": 0.884}, "change_in_PBEsol's_dipole_on_the_thinner_slab": "-0.002 debye (0%)", "in_PBEsol": {"missing_neighbours_per_period_beyond_the_terraces'": 2.0, "fall_in_the_step's_energy_by_relaxation_meV_per_period": 382, "slab": {"face": "(153)", "atoms": {"Ti": 24, "N": 21}, "thickness_in_the_terrace's_layers": 7.0, "cell_ang": [[5.157, 0.0, 0.0], [0.86, 5.085, 0.0], [0.0, 0.0, 28.4]], "upper_face's_atoms_that_lack_neighbours": ["Ti at 2.22 4.89 22.21; 2 neighbours; moved by +0.07 +0.02 -0.18; bonds -7.7%; d centre -2.22 eV", "Ti at 4.69 3.62 21.54; 3 neighbours; moved by -0.04 +0.06 -0.13; bonds -4.7%; d centre -2.66 eV", "N at 3.00 0.39 21.39; 5 neighbours; moved by +0.00 +0.02 +0.08; bonds -2.0%", "Ti at 2.17 2.20 20.86; 4 neighbours; moved by +0.02 -0.05 -0.10; bonds -2.0%; d centre -2.86 eV", "Ti at 4.65 0.90 20.22; 5 neighbours; moved by -0.08 -0.05 -0.03; bonds -0.1%; d centre -3.13 eV"]}}}], "terrace's_surface_energy_J_per_m2": {"r²SCAN+rVV10": 4.318, "PBEsol": 3.881, "RPBE": 3.144, "LDA": 4.244}, "terrace's_work_function_eV": {"r²SCAN+rVV10": 4.88, "PBEsol": 4.7, "RPBE": 4.51, "LDA": 4.83}, "crystal's_formation_energy_eV_per_formula_unit": {"r²SCAN+rVV10": -4.09, "PBEsol": -3.89, "RPBE": -3.07, "LDA": -4.36}, "bulk_lattices_ang": {"r²SCAN+rVV10": {"a": 4.235}, "PBEsol": {"a": 4.211}, "RPBE": {"a": 4.28}, "LDA": {"a": 4.181}}, "doubts": ["Some of these results are doubtful; see the notes after them."], "notes_on_the_results": {"doubts": ["Of the first ending: In r²SCAN+rVV10, spin lowers the thinner slab by 68 meV for each period of step, so that method's values, which are without spin, aren't of its lowest state. The other methods weren't tried with spin.", "Of the second ending: In r²SCAN+rVV10, spin lowers the thinner slab by 66 meV for each period of step, so that method's values, which are without spin, aren't of its lowest state. The other methods weren't tried with spin.", "The energy is negative in r²SCAN+rVV10, PBEsol, RPBE and LDA, by which the unreconstructed terrace may be unstable against forming steps."]}, "run_times": ["r²SCAN+rVV10 fit of a bulk lattice, in VASP, 2 runs (2 atoms): 189 to 1,588 s each on 16 vCPUs (AMD EPYC).", "PBEsol fit of a bulk lattice, in VASP, 2 runs (2 atoms): 48 to 453 s each on 16 vCPUs (AMD EPYC).", "RPBE fit of a bulk lattice, in VASP, 2 runs (2 atoms): 60 to 341 s each on 16 vCPUs (AMD EPYC).", "LDA fit of a bulk lattice, in VASP, 2 runs (2 atoms): 68 to 409 s each on 16 vCPUs (AMD EPYC).", "PBEsol relaxation of a slab, in VASP, 4 runs (33 to 45 atoms): 459 to 1,146 s each on 32 vCPUs (AMD EPYC, Intel Xeon).", "r²SCAN+rVV10 single point of a slab, in VASP, 6 runs (33 to 45 atoms): 203 to 4,756 s each on 32 vCPUs (AMD EPYC).", "PBEsol relaxation of a slab, in VASP, 9 runs (7 to 23 atoms): 96 to 1,592 s each on 16 vCPUs (AMD EPYC).", "r²SCAN+rVV10 single point of a slab, in VASP, 10 runs (7 to 23 atoms): 206 to 3,051 s each on 16 vCPUs (AMD EPYC, Intel Xeon).", "r²SCAN+rVV10 fit of a bond length, in VASP (2 atoms): 509 s on 16 vCPUs (AMD EPYC).", "PBEsol single point of a slab, in VASP, 6 runs (33 to 45 atoms): 1,111 to 3,822 s each on 32 vCPUs (AMD EPYC, Intel Xeon).", "PBEsol single point of a slab, in VASP, 11 runs (7 to 23 atoms): 97 to 1,315 s each on 16 vCPUs (AMD EPYC, Intel Xeon).", "PBEsol fit of a bond length, in VASP (2 atoms): 61 s on 16 vCPUs (AMD EPYC).", "RPBE single point of a slab, in VASP, 2 runs (45 atoms): 1,593 to 1,872 s each on 32 vCPUs (AMD EPYC).", "RPBE single point of a slab, in VASP, 11 runs (7 to 23 atoms): 135 to 1,173 s each on 16 vCPUs (AMD EPYC).", "RPBE fit of a bond length, in VASP (2 atoms): 78 s on 16 vCPUs (AMD EPYC).", "LDA single point of a slab, in VASP, 2 runs (45 atoms): 2,419 to 2,579 s each on 32 vCPUs (AMD EPYC, Intel Xeon).", "LDA single point of a slab, in VASP, 12 runs (7 to 23 atoms): 108 to 1,731 s each on 16 vCPUs (AMD EPYC, Intel Xeon).", "LDA fit of a bond length, in VASP (2 atoms): 56 s on 16 vCPUs (AMD EPYC)."]}